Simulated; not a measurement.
{"formula": "LiCaWF8", "space_group": "I-4", "property": "magnetocrystalline anisotropy and orbital moments", "method": {"name": "r²SCAN with spin–orbit coupling", "program": "dft", "known_error": "Our tests hardly cover such a crystal, and so don't give its error."}, "notes": ["These values belong to the calculated collinear order, which may well not be the real one, and another order would have others.", "With 4d and 5d ions we have set three insulators against measurements, whose sizes are uncertain by a factor of two or three. For SrRu₂O₆ and NaOsO₃ r²SCAN gave the measured easy axis, but a smaller size, by up to about five times, or fifteen with canting left out. For (NH₄)₂ReF₆, with rubidium standing in for its ammonium, it gave about twice the size that a powder's susceptibility suggests, and the other sign.", "The finest k-mesh has 245 points, with a smearing of 0.05 eV.", "The anisotropy is for 0 K, and includes the dipolar energy.", "The remaining notes are on the crystal's structure and ground state.", "The gap in r²SCAN+U may be too narrow, but a U on Mo or W can also open a gap in a crystal that is really a metal.", "The magnetic orders were compared without spin–orbit coupling, which is strong on W, and can change which is lowest.", "r²SCAN+U can choose the wrong magnetic order, or give one to a crystal that really has none.", "A U can give moments to a compound with one d electron that really has none, as it does the metal SrVO₃, and VO₂, whose ions really pair."], "caution": "Some of these results are doubtful; see the notes after them.", "structure": {"cell": {"a": 5.066, "c": 10.379}, "sites": [["Li", "2a", 0, 0, 0], ["Ca", "2c", 0, 0.5, 0.25], ["W", "2b", 0, 0, 0.5], ["F", "8g", 0.1403, 0.193, 0.6496], ["F", "8g", 0.1877, 0.7137, 0.069]], "relaxed_in": "r²SCAN+U (U = 3 eV on W)", "starting_structure": "a calculated one, made by putting other elements into a structure from the Materials Project or the Crystallography Open Database and relaxing it with the learned potential PET-OMat"}, "values": {"spin_magnetisation_T": 0.09}, "ground_state": {"method": "r²SCAN+U", "program": "dft", "energy_above_hull_meV_per_atom": 14, "magnetic_order": "ferromagnetic", "kind_of_order_is_decided_in_this_method": false}, "notes_on_the_results": {"notes": ["These values may be far off, even in sign, since it is an insulator whose W has 1 of one spin's d orbitals, and none of the other's, over 80% full.", "The anisotropy is from self-consistent runs with spin–orbit coupling, since second variation fails for it. In r²SCAN, without the coupling, the spin moments within atomic spheres are W 0.49 μB. This calculation leaves out the U, so its moments and gap differ from the ground state's. Without spin–orbit coupling, and on a rough k-mesh, the gap is about 2.0 eV. With the coupling, the narrowest in the self-consistent runs is 1.93 eV.", "The spins come out lying in the plane at right angles to c. Along c they cost 0.65 meV per magnetic atom more, so K = −0.78 MJ/m³.", "No orbital moments are given, since they come from second variation, which fails for this crystal.", "The anisotropy field 2|K|/M would be 22.5 T, but no field, magnetic hardness or energy product is given as a value where μ₀M is under 0.2 T.", "The remaining notes are on the crystal's structure and ground state.", "The magnetic order is undecided, since the lowest states are too close to rank with confidence."]}, "run_times": {"this_property": ["r²SCAN single point with force-theorem magnetic anisotropy, stopped by an error (11 atoms, 75 k-points, spin-polarised): 7 s on 16 vCPUs (AMD EPYC).", "r²SCAN single point (11 atoms, 75 k-points, spin-polarised): 35 s on 4 vCPUs (Intel Xeon).", "pymatgen, Ewald sums of magnetic dipoles: 1 s on 4 vCPUs (AMD EPYC).", "r²SCAN+SOC single point, 3 runs (11 atoms, 75 k-points): 87 s to 3.9 min each on 4 vCPUs (Intel Xeon), summing to 8.6 min.", "r²SCAN+SOC single point, 3 runs (11 atoms, 245 k-points): 42 s to 2.5 min each on 16 vCPUs, summing to 4.3 min.", "Together these used 1.8 vCPU-hours."]}}